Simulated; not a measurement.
{"formula": "Nb4VB6", "space_group": "Cmmm", "property": "Bader charges", "method": {"name": "r²SCAN, with Bader's analysis of the density", "program": "our DFT code", "known_error": "In our tests on over 100 crystals, our DFT code's and VASP's mean charges of an element differed by 0.01 e in the median, and by about 0.3 e at most, in perchlorates, where our DFT code's match a calculation with all the electrons."}, "notes": ["Sites are numbered by element in the order of the structure's list, and are given only where an element's atoms differ by 0.05 e or more.", "A Bader charge is not an oxidation state: in a salt it's usually smaller, and in an alloy it also counts how the atoms share the space.", "Our own script averages the atoms' charges, and gives any maximum of the density on a bond between two like atoms of a non-metal or metalloid to those atoms.", "Electrons between the atoms, as in an electride, count as an atom's unless the density has a maximum there."], "caution": "The crystal's structure or ground state is in some doubt; see the notes after the results.", "structure": {"cell": {"a": 3.122, "b": 22.594, "c": 3.263}, "sites": [["Nb", "4i", 0, 0.388, 0], ["Nb", "4j", 0, 0.1933, 0.5], ["V", "2a", 0, 0, 0], ["B", "4i", 0, 0.2726, 0], ["B", "4j", 0, 0.0783, 0.5], ["B", "4j", 0, 0.4622, 0.5]], "relaxed_in": "r²SCAN", "starting_structure": "a calculated one from the Open Quantum Materials Database"}, "values": {"mean_charges_e": {"Nb": 1.07, "V": 1.3, "B": -0.93}, "charges_of_unlike_sites_e": {"B1": -1.07, "B2": -0.99, "B3": -0.73}, "mean_basin_volumes_Å3": {"Nb": 12.8, "V": 8.8, "B": 9.2}}, "ground_state": {"method": "r²SCAN", "program": "our DFT code", "energy_above_hull_meV_per_atom": 56, "magnetic_order": "ferromagnetic", "kind_of_order_is_decided_in_this_method": false}, "notes_on_the_results": {"notes": ["The remaining notes are on the crystal's structure and ground state.", "DFT often gives a metal weak moments that the real one lacks, so this one's may not be real."]}, "run_times": {"this_property": ["Our DFT code, r²SCAN single point with Bader charges (11 atoms, 960 k-points, spin-polarised): 50 s on 16 vCPUs (AMD EPYC)."]}}